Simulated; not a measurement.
{"material": "amorphous SiO₂", "defect": "W in place of Si", "method": "These results are calculated by density functional theory, in the hybrid HSE06 unless a key names another functional. The film is modelled by 6 periodic cells, with no surface, which were chosen from 12 for a low energy, a wide gap and few dangling bonds. First the learned potential PET-MAD-S 1.6 quenched them from the melt at about 80 K/ps, with springs to keep hot anions from pairing. r²SCAN then aged each by keeping whichever of over 100 local disturbances lowered it, and r²SCAN+rVV10 relaxed it to zero stress. Plain r²SCAN then relaxed its atoms once more. Each site is a random Si atom of a cell. The film only relaxes about the defect, and isn't melted or annealed with it, so an impurity that was there during growth may be bonded otherwise. Our plane-wave PAW DFT code relaxed each charge at fixed volume and spin, first in r²SCAN (500 eV) from distorted starts and from the neighbouring charges' structures, and then in HSE06 (450 eV) from the best of those, at the k-point (¼, ¼, ¼), with Γ too for the band edges. Spin–orbit coupling and zero-point motion are left out. Charged cells have Kumagai and Oba's correction, and vertical levels that of Gake et al., both in our own code, with the film's dielectric constants from perturbation theory in r²SCAN, at Γ in one to three of its cells.", "known_error": "In our tests, mostly on vacancies, H and main-group guests in oxides and nitrides, a site's thermodynamic level in HSE06 moved by 0.05 eV in VASP at the same structures (root mean square), by 0.2 in a cell four times as large, and by 0.2 with 60% more starts, which moved a mean of six sites by 0.1. Most hardly moved, and a few by 1 eV or more. Those starts moved HSE06's vertical levels by 0.4 eV, and formation energies in both HSE06 and r²SCAN by 0.2, apart from two sites in Si₃N₄. Where we compared them, HSE06's gaps of such cells lay from about 1.5 eV under measured ones (SiO₂ and AlN) to about 1 over (Nb₂O₅), so whether a level near an edge is in a real film's gap isn't settled.", "check_against_measurements": "In HSE06, eleven vertical levels in amorphous oxides were 0.9 eV from measured absorption, photoemission and detrapping energies (root mean square), which misses our bar of 0.6, though an absorption also has the attraction that these leave out. The error in a change was 1.2 eV, against 2.1 for predicting none. HSE06's thermodynamic levels in two silicate glasses failed against redox potentials in melts: under 80% of pairs were in order, and changes were worse than predicting none. A melt compensates each charge and these cells don't, and the errors follow the defect's charge, by about 1 eV for each unit.", "warnings": ["Some of these results are doubtful; see the notes after them."], "definitions": "A level is the Fermi level at which two relaxed charges are equal in energy, whatever barrier lies between them. A vertical level keeps the atoms of its first charge, and has no attraction between electron and hole. Each method's edges are its own highest filled and lowest empty levels of the same cell with nothing added. They can be tail states, and they and the film's own traps can lie on the miscoordinated atoms that a fast quench leaves. U is the level at which a charge gains an electron less that at which it loses one. It is given only at sites where every carrier is on or beside the defect, and the spin on the W changes in both steps with no bond between anions made or broken, so its mean needn't be the difference of the mean levels. A carrier counts as spread if under about half of it lies in a sphere of 15 atoms' volume. So small a cell can't hold a shallow, hydrogen-like state. A state with no unpaired electron is spin-restricted. Each method has its own state of each charge, which is the lowest that it found, except that one with a spread carrier has to be 0.7 eV lower to count, and one with a carrier trapped elsewhere 0.5 eV. Charges that weren't tried can be lower, as the film itself can trap further carriers. A bond is any contact within 0.45 Å of the covalent radii's sum that no third atom bridges at over 80°. Formation energies have the Fermi level at the method's own valence edge, and exchange atoms with bcc W and Si. They leave out what the glass itself gained, where undoing the defect shows a gain. If the W held all the change, its formal valence would be the charge plus 4. An atom's spin or share is that in its Voronoi cell.", "charges_tried": ["+2", "+1", "0", "−1"], "site": "1 of 6", "place_angstrom": [9.66, 5.68, 1.75], "bonds_of_the_Si_that_was_there_in_r2scan": "O at 1.59, O at 1.61, O at 1.62, O at 1.62 Å", "the_host_cells_atoms_by_number_of_bonds_in_r2scan": {"O": {"2": 72}, "Si": {"4": 36}}, "structure_before_relaxing_made_from_the_r2scan_host": {"lattice_angstrom": [[11.376, -0.183, 0.083], [-0.183, 11.779, 0.377], [0.083, 0.377, 11.96]], "positions_angstrom": {"O1": [1.97, 9.82, 11.91], "O2": [2.3, 9.64, 4.19], "O3": [10.48, 2.21, 10.49], "O4": [1.3, 4.61, 3.98], "O5": [5.87, 3.27, 6.01], "O6": [4.55, 8.43, 3.78], "O7": [4.61, 11.02, 4.01], "O8": [11.03, 9.3, 10.87], "O9": [1.16, 7.24, 3.78], "O10": [1.61, 10.75, 9.49], "O11": [3.93, 6.27, 11.7], "O12": [4.97, 10.13, 6.44], "O13": [10.45, 5.49, 7.13], "O14": [9.49, 6.19, 12.12], "O15": [6.29, 6.56, 4.25], "O16": [8.74, 8.62, 4.32], "O17": [3.85, 6.69, 9.14], "O18": [0.23, 9.35, 2.57], "O19": [5.28, 1.68, 1.22], "O20": [6.49, 10.69, 10.13], "O21": [9.2, 9.83, 6.56], "O22": [8.81, 4.47, 2.39], "O23": [4.32, 10.02, 8.95], "O24": [0.41, 2.1, 4.07], "O25": [6.4, 5.69, 6.76], "O26": [2.71, 11.08, 7.15], "O27": [5.01, 6.68, 1.91], "O28": [6.47, 3.86, 8.61], "O29": [10.86, 10.85, 0.69], "O30": [0.01, 9.15, 5.22], "O31": [6.12, 5.9, 10.27], "O32": [1.33, 6.48, 8.06], "O33": [1.57, 1.25, 7.79], "O34": [4.58, 4.18, 1.63], "O35": [8.68, 10.7, 11.4], "O36": [2.53, 0.57, 12.23], "O37": [7.26, 2.81, 3.79], "O38": [0.4, 1.68, 1.44], "O39": [8.39, 0.94, 9.36], "O40": [8.34, 3.88, 6.79], "O41": [9.13, 7.06, 2.36], "O42": [0.98, 3.34, 6.29], "O43": [11.14, 4.56, 11.08], "O44": [3.51, 9.99, 1.9], "O45": [5.22, 8.38, 10.73], "O46": [10.27, 3.97, 5.01], "O47": [10.62, 11.44, 3.35], "O48": [2.98, 8.46, 7.41], "O49": [6.85, 8.41, 2.46], "O50": [8.49, 4.7, 10.19], "O51": [8.59, 6.02, 5.35], "O52": [1.84, 8.19, 9.87], "O53": [10.85, 8.11, 7.69], "O54": [10.34, 6.46, 9.56], "O55": [6.0, 0.86, 5.24], "O56": [10.48, 1.89, 7.87], "O57": [2.49, 5.82, 1.98], "O58": [6.36, 3.37, 11.1], "O59": [7.77, 2.43, 1.17], "O60": [2.82, 2.29, 1.79], "O61": [9.56, 1.97, 2.91], "O62": [0.11, 10.85, 7.28], "O63": [9.08, 9.69, 2.03], "O64": [10.58, 11.65, 9.97], "O65": [0.95, 3.55, 8.92], "O66": [7.04, 0.82, 11.59], "O67": [11.23, 5.51, 2.11], "O68": [4.67, 2.54, 3.69], "O69": [4.29, 10.86, 11.42], "O70": [7.08, 10.49, 5.05], "O71": [1.66, 2.88, 11.32], "O72": [7.17, 8.11, 6.27], "Si73": [8.43, 8.43, 2.76], "Si74": [10.99, 1.27, 2.9], "Si75": [2.52, 7.44, 8.6], "Si76": [9.83, 5.47, 10.72], "Si77": [10.29, 10.69, 11.25], "Si78": [1.83, 1.63, 0.7], "Si79": [5.08, 9.95, 10.34], "Si80": [6.75, 4.14, 7.05], "Si81": [5.96, 2.37, 4.67], "Si82": [9.43, 4.84, 6.08], "Si83": [3.73, 9.78, 3.46], "Si84": [5.6, 11.08, 5.29], "Si85": [8.33, 2.94, 2.59], "Si86": [7.11, 6.62, 5.65], "Si87": [11.09, 6.58, 8.14], "Si88": [2.96, 10.51, 0.49], "Si89": [1.41, 11.43, 8.04], "Si90": [4.35, 2.66, 2.11], "Si91": [10.75, 9.39, 6.72], "Si92": [0.4, 3.38, 10.44], "Si93": [3.75, 9.9, 7.46], "Si94": [4.8, 6.82, 10.46], "Si95": [0.4, 3.55, 4.8], "Si96": [1.25, 9.54, 10.5], "Si97": [0.92, 8.83, 3.95], "Si98": [9.98, 1.26, 9.28], "Si99": [6.57, 1.88, 0.26], "Si100": [1.19, 5.85, 2.94], "Si101": [0.66, 2.57, 7.66], "Si102": [8.03, 9.31, 5.59], "Si103": [5.67, 7.51, 3.1], "Si104": [7.53, 11.69, 10.82], "Si105": [10.56, 10.31, 2.19], "Si106": [3.94, 5.63, 1.33], "Si107": [6.88, 4.48, 10.05], "W108": [9.66, 5.68, 1.75]}}, "gap_in_hse06_ev": 7.56, "gap_in_r2scan_ev": 6.42, "levels": [{"charges": "+2/+1", "above_valence_edge_in_hse06_ev": 2.14, "below_conduction_edge_in_hse06_ev": 5.42, "above_valence_edge_in_r2scan_ev": 1.38}, {"charges": "+1/0", "above_valence_edge_in_hse06_ev": 4.23, "below_conduction_edge_in_hse06_ev": 3.33, "above_valence_edge_in_r2scan_ev": 3.39}, {"charges": "0/−1", "above_valence_edge_in_hse06_ev": 6.47, "below_conduction_edge_in_hse06_ev": 1.09, "above_valence_edge_in_r2scan_ev": 5.61}], "vertical_levels": [{"from_charge": "+2", "to_charge": "+1", "above_valence_edge_in_hse06_ev": 3.69, "below_conduction_edge_in_hse06_ev": 3.87}, {"from_charge": "+1", "to_charge": "+2", "above_valence_edge_in_hse06_ev": 0.51, "below_conduction_edge_in_hse06_ev": 7.05}, {"from_charge": "+1", "to_charge": "0", "above_valence_edge_in_hse06_ev": 5.64, "below_conduction_edge_in_hse06_ev": 1.92}, {"from_charge": "0", "to_charge": "+1", "above_valence_edge_in_hse06_ev": 2.75, "below_conduction_edge_in_hse06_ev": 4.81}, {"from_charge": "0", "to_charge": "−1", "above_valence_edge_in_hse06_ev": 8.07, "below_conduction_edge_in_hse06_ev": -0.51, "notes_on_hse06": ["Here it lies within the conduction band."]}, {"from_charge": "−1", "to_charge": "0", "above_valence_edge_in_hse06_ev": 5.2, "below_conduction_edge_in_hse06_ev": 2.36}], "u_by_charge_in_hse06_ev": {"+1": 2.09, "0": 2.24}, "states_in_hse06": [{"charge": "+2", "unpaired_electrons": 0, "lowest_of_the_charges_tried_at_fermi_levels": "below 2.14 eV", "formation_energy_in_r2scan_ev": 0.43, "correction_included_in_hse06_ev": 1.98, "bonds_of_the_added_W": "O at 1.75, O at 1.77, O at 1.77, O at 1.77 Å", "unpaired_electrons_tried_in_either_method": [0], "starts": {"HSE06": 1, "r²SCAN": 7}, "largest_force_ev_per_angstrom": 0.009, "relaxed_positions_of_atoms_that_moved_over_0.15_angstrom": {"O2": [2.19, 9.83, 4.12], "O6": [4.27, 8.4, 3.64], "O9": [1.25, 7.33, 3.88], "O13": [10.45, 5.68, 6.93], "O14": [9.49, 6.27, 11.98], "O15": [6.18, 6.74, 4.32], "O18": [0.05, 9.24, 2.62], "O36": [2.54, 0.65, 12.06], "O37": [7.24, 2.63, 3.79], "O41": [8.87, 7.24, 2.33], "O44": [3.46, 10.18, 1.87], "O49": [6.67, 8.63, 2.57], "O51": [8.5, 6.0, 5.2], "O54": [10.27, 6.42, 9.4], "O57": [2.6, 5.89, 2.06], "O63": [8.98, 9.9, 2.14], "O67": [11.33, 5.68, 2.23], "Si73": [8.22, 8.73, 2.89], "Si76": [9.8, 5.41, 10.53], "Si85": [8.27, 2.7, 2.59], "Si100": [1.41, 5.96, 3.1], "Si103": [5.54, 7.59, 3.12]}}, {"charge": "+1", "unpaired_electrons": 1, "carriers": "on or beside the defect", "lowest_of_the_charges_tried_at_fermi_levels": "above 2.14 eV and below 4.23 eV", "formation_energy_in_r2scan_ev": 1.81, "correction_included_in_hse06_ev": 0.57, "bonds_of_the_added_W": "O at 1.81, O at 1.82, O at 1.82, O at 1.83 Å", "atoms_with_most_spin": [{"atom": "W108", "spin": 0.71}], "unpaired_electrons_tried_in_either_method": [1], "starts": {"HSE06": 2, "r²SCAN": 9}, "largest_force_ev_per_angstrom": 0.033, "relaxed_positions_of_atoms_that_moved_over_0.15_angstrom": {"O2": [2.29, 9.85, 4.14], "O4": [1.4, 4.74, 4.15], "O6": [4.36, 8.48, 3.46], "O9": [1.36, 7.37, 3.92], "O13": [10.39, 5.7, 6.97], "O14": [9.17, 6.2, 11.94], "O15": [6.17, 6.8, 4.3], "O18": [0.13, 9.28, 2.66], "O20": [6.56, 10.56, 10.16], "O22": [8.88, 4.26, 2.34], "O24": [0.49, 2.27, 3.99], "O27": [5.2, 6.62, 1.86], "O36": [2.5, 0.72, 11.94], "O37": [7.26, 2.63, 3.74], "O41": [9.19, 7.48, 2.07], "O43": [10.97, 4.64, 11.07], "O44": [3.44, 10.38, 1.85], "O47": [10.95, 11.49, 3.43], "O49": [6.82, 8.57, 2.46], "O50": [8.39, 4.64, 10.04], "O51": [8.47, 5.96, 5.18], "O53": [10.88, 8.25, 7.76], "O54": [10.2, 6.48, 9.44], "O57": [2.64, 5.88, 2.12], "O61": [9.58, 1.79, 2.91], "O63": [9.03, 10.07, 2.32], "O67": [11.36, 5.7, 2.36], "O71": [1.61, 3.11, 11.33], "O72": [7.28, 8.07, 6.39], "Si73": [8.37, 8.71, 2.81], "Si76": [9.67, 5.46, 10.55], "Si83": [3.7, 9.94, 3.35], "Si85": [8.33, 2.7, 2.56], "Si88": [2.94, 10.66, 0.37], "Si100": [1.41, 5.98, 3.14], "Si107": [6.77, 4.41, 9.97]}}, {"charge": "0", "unpaired_electrons": 2, "carriers": "on or beside the defect", "lowest_of_the_charges_tried_at_fermi_levels": "above 4.23 eV and below 6.47 eV", "formation_energy_in_r2scan_ev": 5.2, "bonds_of_the_added_W": "O at 1.88, O at 1.88, O at 1.91, O at 1.92 Å", "atoms_with_most_spin": [{"atom": "W108", "spin": 1.47}, {"atom": "O41", "spin": 0.14, "from_the_added_atom_angstrom": 1.9, "bonds": "Si at 1.59, W at 1.91 Å"}, {"atom": "O14", "spin": 0.13, "from_the_added_atom_angstrom": 1.9, "bonds": "Si at 1.60, W at 1.92 Å"}, {"atom": "O22", "spin": 0.1, "from_the_added_atom_angstrom": 1.9, "bonds": "Si at 1.62, W at 1.88 Å"}], "other_minima": [{"uncorrected_energy_over_this_in_hse06_ev": 0.02, "unpaired_electrons": 0}], "unpaired_electrons_tried_in_either_method": [0, 2], "starts": {"HSE06": 2, "r²SCAN": 17}, "largest_force_ev_per_angstrom": 0.041, "relaxed_positions_of_atoms_that_moved_over_0.15_angstrom": {"O2": [2.22, 9.83, 4.08], "O4": [1.45, 4.72, 4.16], "O6": [4.28, 8.4, 3.55], "O9": [1.3, 7.34, 3.86], "O12": [4.89, 9.98, 6.37], "O13": [10.46, 5.7, 6.92], "O14": [9.31, 6.42, 11.89], "O15": [6.19, 6.77, 4.29], "O18": [0.05, 9.26, 2.63], "O22": [8.69, 4.32, 2.57], "O24": [0.52, 2.24, 4.0], "O27": [5.23, 6.68, 1.84], "O36": [2.54, 0.72, 12.01], "O37": [7.25, 2.45, 3.78], "O41": [8.87, 7.45, 1.94], "O43": [11.03, 4.67, 11.05], "O44": [3.48, 10.27, 1.84], "O47": [10.89, 11.49, 3.42], "O49": [6.68, 8.74, 2.58], "O51": [8.51, 5.97, 5.18], "O53": [10.94, 8.23, 7.75], "O54": [10.22, 6.46, 9.39], "O55": [5.85, 0.77, 5.35], "O57": [2.71, 5.88, 2.16], "O63": [8.96, 10.08, 2.28], "O67": [11.45, 5.52, 2.25], "O71": [1.63, 3.08, 11.32], "Si73": [8.29, 8.69, 2.75], "Si76": [9.72, 5.55, 10.61], "Si85": [8.32, 2.74, 2.61], "Si88": [2.96, 10.65, 0.38], "Si100": [1.4, 5.93, 3.08], "Si103": [5.6, 7.64, 3.06], "Si106": [4.09, 5.64, 1.38]}}, {"charge": "−1", "unpaired_electrons": 1, "carriers": "on or beside the defect", "lowest_of_the_charges_tried_at_fermi_levels": "above 6.47 eV", "formation_energy_in_r2scan_ev": 10.82, "correction_included_in_hse06_ev": 0.27, "bonds_of_the_added_W": "O at 1.89, O at 1.95, O at 1.96, O at 1.97 Å", "atoms_with_most_spin": [{"atom": "W108", "spin": 0.77}], "other_minima": [{"uncorrected_energy_over_this_in_hse06_ev": 0.05, "unpaired_electrons": 3}, {"uncorrected_energy_over_this_in_hse06_ev": 0.18, "unpaired_electrons": 1}, {"uncorrected_energy_over_this_in_hse06_ev": 0.2, "unpaired_electrons": 3}], "unpaired_electrons_tried_in_either_method": [1, 3], "starts": {"HSE06": 5, "r²SCAN": 14}, "largest_force_ev_per_angstrom": 0.039, "relaxed_positions_of_atoms_that_moved_over_0.15_angstrom": {"O1": [1.95, 9.96, 11.81], "O2": [2.14, 9.69, 4.11], "O3": [10.46, 2.36, 10.52], "O4": [1.42, 4.57, 4.06], "O5": [6.02, 3.16, 6.06], "O6": [4.21, 8.3, 3.63], "O10": [1.55, 10.69, 9.32], "O13": [10.54, 5.73, 6.8], "O14": [9.74, 6.84, 11.81], "O15": [6.13, 6.67, 4.28], "O16": [8.65, 8.54, 4.2], "O18": [0.06, 9.25, 2.55], "O22": [8.6, 4.45, 2.74], "O27": [5.15, 6.7, 1.82], "O36": [2.61, 0.71, 12.07], "O37": [7.32, 2.44, 3.85], "O38": [0.5, 1.55, 1.49], "O40": [8.46, 3.98, 6.81], "O41": [8.3, 7.05, 1.96], "O43": [11.17, 4.76, 10.98], "O44": [3.39, 10.13, 1.87], "O49": [6.55, 8.77, 2.66], "O50": [8.49, 4.83, 10.35], "O51": [8.5, 5.97, 5.2], "O53": [10.96, 8.24, 7.72], "O54": [10.21, 6.38, 9.28], "O55": [5.83, 0.75, 5.32], "O57": [2.67, 5.79, 2.1], "O62": [0.11, 10.94, 7.09], "O63": [8.94, 9.73, 2.02], "O64": [10.63, 11.76, 10.09], "O67": [11.45, 5.24, 2.08], "O71": [1.6, 3.05, 11.41], "Si73": [8.16, 8.46, 2.65], "Si76": [9.85, 5.69, 10.7], "Si82": [9.46, 4.91, 5.93], "Si83": [3.59, 9.77, 3.41], "Si87": [11.1, 6.65, 8.0], "Si100": [1.31, 5.77, 2.96], "Si103": [5.54, 7.59, 3.09]}}], "notes_on_the_results": {"warnings": ["HSE06 often shares a hole between two O in silica, as at five of our six sites of Al there, where spin resonance finds it on one."]}}